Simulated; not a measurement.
{"formula": "NaPt2", "space_group": "Fd-3m", "property": "electric field gradients and quadrupole couplings", "method": {"name": "r²SCAN", "program": "dft", "known_error": "These runs use's own PAW data, which differ from the ground state's."}, "notes": ["The gradients are for atoms at rest. Vzz is the tensor's principal value of largest size.", "Spin–orbit coupling is left out, which can move the gradients at and beside Pt. In our tests it moved some heavy elements' by next to nothing, and Bi's in Bi₂Se₃ by over half.", "We haven't compared a gradient at Pt with measurement, so the known error doesn't cover it."], "structure": {"origin_choice": 2, "cell": {"a": 7.505}, "sites": [["Na", "8a", 0.125, 0.125, 0.125], ["Pt", "16d", 0.5, 0.5, 0.5]], "relaxed_in": "r²SCAN", "starting_structure": "a measured one from the Crystallography Open Database"}, "values": {"sites": {"Na": {"Vzz_1e21_V_per_m2": 0.0}, "Pt": {"Vzz_1e21_V_per_m2": -17.4, "asymmetry": 0.0, "Vzz_axis": "along ⟨111⟩"}}}, "ground_state": {"method": "r²SCAN", "program": "dft", "energy_above_hull_meV_per_atom": 0, "magnetic_order": "none"}, "notes_on_the_results": {"notes": ["Among the atoms of Pt, Vzz lies along 4 different directions.", "By Löwdin's projections in the DFT code, Pt's d orbitals hold 9.06 electrons, and dxy + dx²−y² − (dxz + dyz)/2 − dz² is +0.31, with z along the axis of Vzz. These counts move charge from anions to cations, so they compare only between sites with like neighbours, and to about 0.03 electron. A positive imbalance makes Vzz more positive, but uneven p orbitals, which aren't counted, often outweigh it.", "The gradient at Pt is what is left of large parts that cancel."]}, "run_times": {"this_property": ["r²SCAN single point with electric field gradients (6 atoms, 16×16×16 k-mesh): 24 s on 4 vCPUs (Intel Xeon).", "r²SCAN single point with electric field gradients on a coarser k-mesh as a check (6 atoms, 12×12×12 k-mesh): 10 s on 4 vCPUs (Intel Xeon).", "r²SCAN single point (6 atoms, 1,024 k-points): 7 s on 4 vCPUs (AMD EPYC).", "Together these used 2.7 vCPU-minutes."]}}